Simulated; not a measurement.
{"formula": "MgPt2RhO6", "space_group": "Cmmm", "property": "Bader charges", "method": {"name": "r²SCAN, with Bader's analysis of the density", "program": "our DFT code", "known_error": "In our tests on over 100 crystals, our DFT code's and VASP's mean charges of an element differed by 0.01 e in the median, and by about 0.3 e at most, in perchlorates, where our DFT code's match a calculation with all the electrons."}, "notes": ["Sites are numbered by element in the order of the structure's list, and are given only where an element's atoms differ by 0.05 e or more.", "A Bader charge is not an oxidation state: in a salt it's usually smaller, and in an alloy it also counts how the atoms share the space.", "Our own script averages the atoms' charges, and gives any maximum of the density on a bond between two like atoms of a non-metal or metalloid to those atoms.", "Electrons between the atoms, as in an electride, count as an atom's unless the density has a maximum there.", "The values leave out spin–orbit coupling.", "The remaining notes are on the crystal's structure and ground state.", "Without a U, r²SCAN can turn an insulating oxide or halide with moments into a metal.", "r²SCAN can give a metal moments that are too large, or that the real one lacks, and can choose the wrong order."], "caution": "The crystal's structure or ground state is in some doubt; see the notes after the results.", "structure": {"cell": {"a": 7.076, "b": 9.992, "c": 3.138}, "sites": [["Mg", "2a", 0, 0, 0], ["Pt", "4f", 0.25, 0.25, 0.5], ["Rh", "2b", 0.5, 0, 0], ["O", "4j", 0, 0.1477, 0.5], ["O", "8p", 0.2088, 0.3724, 0]], "relaxed_in": "r²SCAN", "starting_structure": "a calculated one from the Open Quantum Materials Database"}, "values": {"mean_charges_e": {"Mg": 1.77, "Pt": 1.59, "Rh": 1.05, "O": -1.0}, "charges_of_unlike_sites_e": {"O1": -1.11, "O2": -0.94}, "mean_basin_volumes_Å3": {"Mg": 5.1, "Pt": 12.9, "Rh": 15.4, "O": 10.8}}, "ground_state": {"method": "r²SCAN", "program": "our DFT code", "energy_above_hull_meV_per_atom": 64, "magnetic_order": "ferromagnetic", "kind_of_order_is_decided_in_this_method": false}, "notes_on_the_results": {"notes": ["The remaining notes are on the crystal's structure and ground state.", "The magnetic order is undecided, since the lowest states are too close to rank with confidence."]}, "run_times": {"this_property": ["Our DFT code, r²SCAN single point with Bader charges (10 atoms, 768 k-points, spin-polarised): 33 s on 16 vCPUs (Intel Xeon)."]}}